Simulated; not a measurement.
{"formula": "Cu2ZnGeS4", "space_group": "I-4", "property": "relaxed structure and ground state", "method": {"name": "HSEsol", "program": "dft", "in_general": "The crystal is relaxed with density functional theory in a plane-wave PAW code, using HSEsol, a hybrid of PBEsol with a quarter of exact exchange at short range, with spin. DFT starts from a learned potential's guess (PET-MAD or PET-OMat) where that lies near the starting structure, and from the starting structure too where the guess goes far. A few collinear magnetic orders are tried wherever a moment survives, and the relaxation keeps the starting symmetry unless such an order lowers it. All this is at 0 K, for perfectly ordered crystals, without zero-point energy, spin–orbit coupling, a Hubbard U or long-range dispersion forces. Here r²SCAN relaxes each crystal first and searches its magnetic orders. HSEsol then relaxes it again on a coarser k-mesh, and its energy is corrected to the usual mesh by the change that r²SCAN shows between the two. In HSE06, where we tested it, that leaves an error of about 2 meV per atom in an insulator, and up to 20 in a metal. Where both functionals give a crystal no moments and a gap of over 0.15 eV, and r²SCAN shows that the coarser mesh displaces its structure, that is corrected in the same way.", "caveats": ["HSEsol keeps HSE06's screening length, which HSE06's authors chose partly by its agreement with 13 solids' measured band gaps, and this crystal may have been among them."]}, "structure": {"cell": {"a": 5.284, "c": 10.456}, "sites": [["Cu", "2a", 0, 0, 0], ["Cu", "2c", 0, 0.5, 0.25], ["Zn", "2b", 0, 0, 0.5], ["Ge", "2d", 0, 0.5, 0.75], ["S", "8g", 0.2408, 0.2531, 0.8723]], "relaxed_in": "HSEsol", "starting_structure": "a calculated one from the Materials Cloud three-dimensional crystals database, as copied in the data set Massive Atomic Diversity", "before_relaxation": {"space_group": "I-4", "cell": {"a": 5.267, "c": 10.484}, "sites": [["Cu", "2a", 0, 0, 0], ["Cu", "2c", 0, 0.5, 0.25], ["Zn", "2b", 0, 0, 0.5], ["Ge", "2d", 0, 0.5, 0.75], ["S", "8g", 0.2442, 0.2461, 0.8736]]}}, "values": {"volume_Å3_per_atom": 18.24, "density_g_per_cm3": 4.47, "formation_energy_eV_per_atom": -0.608, "band_gap_eV": 2.04, "least_direct_gap_eV": 2.04, "magnetic_order": "none"}, "notes_on_the_results": {"notes": ["Relaxed Cu₂ZnGeS₄: space group I-4, 8 atoms in the primitive cell, 18.24 Å³ per atom, 4.47 g/cm³", "Neighbours: Cu1 has 4 S at 2.28 Å [CuS₄ tetrahedron]. Cu2 has 4 S at 2.30 Å [CuS₄ tetrahedron]. Zn has 4 S at 2.32 Å [ZnS₄ tetrahedron]. Ge has 4 S at 2.23 Å [GeS₄ tetrahedron]. S has 1 Ge at 2.23 Å, 2 Cu at 2.28 and 2.30 Å and 1 Zn at 2.32 Å. The shortest Cu–Cu distance is 3.72 Å, Cu–Zn 3.72 Å, Cu–Ge 3.72 Å and Zn–Ge 3.72 Å.", "Formation energy: −0.608 eV per atom, from fcc Cu (space group Fm-3m), hcp Zn (space group P6_3/mmc), Ge (space group Fd-3m) and orthorhombic S₈ (space group Fddd).", "Magnetism: no moments.", "r²SCAN had relaxed the crystal to 18.53 Å³ per atom.", "Band gap (HSEsol): 2.04 eV, direct, at Γ. On this structure r²SCAN's gap is 1.21 eV, and direct."]}, "run_times": {"this_calculation": ["r²SCAN single point, 4 runs (8 atoms): from 5 s (32 k-points) to 17 s (75 k-points, spin-polarised) on 4 vCPUs (AMD EPYC), summing to 38 s.", "r²SCAN relaxation (8 atoms, 75 k-points, 4 steps): 5 s on 4 vCPUs (AMD EPYC).", "HSEsol relaxation (8 atoms, 32 k-points, 4 steps): 70 s on 16 vCPUs (AMD EPYC).", "r²SCAN single point with band energies, 2 runs (8 atoms, 75 k-points): 7 s (bands at 3 k-points) and 33 s (bands at 80 k-points) on 4 vCPUs.", "HSEsol single point with band energies (8 atoms, 5×5×5 k-mesh, bands at 1 k-point): 35 s on 16 vCPUs (AMD EPYC).", "Together these used 34 vCPU-minutes."]}}